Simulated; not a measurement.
{"formula": "Zr2CrAl3", "space_group": "P6_3/mmc", "property": "orbital make-up of the electronic states", "method": {"name": "r²SCAN, with Löwdin's projections of the states", "program": "our DFT code", "known_error": "In our tests on 61 crystals, our DFT code and VASP agreed within 0.05 eV on a centre and 1 point on a share nine times in ten, but another choice of orbitals often changes a share by 10 to 60% of itself, and typically moves a centre by 0.1 eV, or by 0.3 for an early metal's d and 0.7 for a metal's p."}, "notes": ["Our DFT code projects the states on free atoms' orbitals, made orthogonal by Löwdin's method, and our own script averages over energy, so counts and shares are approximate.", "A shell's centre is the mean energy of the middle 80% of its filled states, over all its element's atoms, and its marks are the means around their 10% and 90% points. Its count includes its share of the bonds, so a formally empty shell has one too.", "Energies are from the Fermi level, and states are counted down to −17 eV. A shell may have gaps between its marks, so its centre is a mean and needn't be a level. Weight in a distant band can pull a mark far out, and the centre too.", "Densities of states are of both spins, and are converged to about 5%, except beside narrow peaks and in dips. Those at the Fermi level are averaged over about 0.1 eV, so beside a steep edge they take in its tail.", "The rest of the states lies in shells that aren't named, such as most elements' outer s, or in no orbital, as between the atoms. Most metals' empty p shells aren't projected on, so their neighbours' counts and shares take in part of that weight.", "The remaining notes are on the crystal's structure and ground state.", "r²SCAN puts the magnetic metals Cr, Fe and Co too low in energy beside many of their compounds, so one that has been made can seem unstable, most of all where that element is among its competing phases.", "r²SCAN can give a metal moments that are too large, or that the real one lacks, and can choose the wrong order."], "values": {"filled_shells": {"Zr 4d": {"electrons_per_atom": 3.1, "centre_eV": -1.82, "lower_mark_eV": -4.6, "upper_mark_eV": -0.5}, "Cr 3d": {"electrons_per_atom": 5.0, "centre_eV": -2.26, "lower_mark_eV": -3.7, "upper_mark_eV": -1.0}, "Al 3p": {"electrons_per_atom": 2.4, "centre_eV": -3.28, "lower_mark_eV": -6.9, "upper_mark_eV": -1.1}}, "states_at_the_fermi_level_per_eV_per_atom": 0.52, "mean_states_per_eV_per_atom_in_ranges_from_the_fermi_level": {"−1.5 to 0 eV": 0.63, "−0.3 to 0 eV": 0.4, "0 to 0.3 eV": 0.75, "0 to 1.5 eV": 0.7}, "shares_at_the_fermi_level_percent": {"Zr 4d": 51, "Cr 3d": 24, "Al 3p": 16, "the rest": 9}, "states_at_the_fermi_level_per_eV_per_atom_of_its_element": {"Zr 4d": 0.8, "Cr 3d": 0.75, "Al 3p": 0.17}}, "structure": {"cell": {"a": 5.343, "c": 8.597}, "sites": [["Zr", "4f", "1/3", "2/3", 0.0566], ["Cr", "2a", 0, 0, 0], ["Al", "6h", 0.8305, 0.661, 0.25]], "relaxed_in": "r²SCAN", "starting_structure": "a calculated one from the Alexandria database"}, "ground_state": {"method": "r²SCAN", "program": "our DFT code", "energy_above_hull_meV_per_atom": 9, "magnetic_order": "ferromagnetic"}, "notes_on_the_results": {"notes": ["Within 1.5 eV of the Fermi level the density of states, per eV and atom and averaged over about 0.1 eV, is highest (1.06) at −1.45 eV. Within 1.5 eV of the Fermi level it is lowest (0.35) at −0.40 eV."]}, "run_times": {"this_property": ["Our DFT code, r²SCAN single point with density of states (12 atoms, 256 k-points, 1,568-point k-mesh for the density of states, spin-polarised): 27 s on 16 vCPUs (AMD EPYC)."]}}